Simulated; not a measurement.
{"formula": "Bi12GeO20", "space_group": "I23", "property": "the gap and the moments in a hybrid functional", "method": {"name": "a hybrid functional, starting from the crystal as relaxed in r²SCAN", "program": "dft", "settings": {"hybrid": "B3LYP"}, "run_in": "B3LYP", "as_run": ["The DFT code calculated the crystal as relaxed in r²SCAN, with no atom moved, in B3LYP, which has 20% exact exchange at every range, with parameters fitted to molecules."], "in_general": "Bands and any moments are made self-consistent in the hybrid from the ground state's magnetic order, with atoms held and without spin–orbit coupling. The less a crystal screens, the more exact exchange it needs. In our tests against 125 nonmagnetic solids' measured gaps, HSE06 was mostly nearer where PBE0 gave under 5 eV, which averaged 0.5 too wide. PBE0 was nearer above. Beyond 6.5 eV both fell short. The DFT code gives the levels and the moments, and our own scripts find the band edges among them.", "caveats": ["Spin–orbit coupling, which is left out, may narrow this gap. In our tests on 266 insulators with bismuth, pooled over methods from PBE and r²SCAN to hybrids and G₀W₀, it took 0.45 eV off the gap in the median, and up to 1.7."]}, "notes": ["The DFT code calculated the crystal as relaxed in r²SCAN, with no atom moved, in B3LYP, which has 20% exact exchange at every range, with parameters fitted to molecules."], "structure": {"cell": {"a": 10.191}, "sites": [["Bi", "24f", 0.0165, 0.1762, 0.6813], ["Ge", "2a", 0, 0, 0], ["O", "8c", 0.1003, 0.1003, 0.1003], ["O", "8c", 0.3049, 0.3049, 0.3049], ["O", "24f", 0.0127, 0.3663, 0.2515]], "relaxed_in": "r²SCAN", "starting_structure": "a measured one from the Crystallography Open Database"}, "values": {"band_gap_by_B3LYP_in_eV": 4.06}, "notes_on_the_results": {"notes": ["Band gap (B3LYP): 4.06 eV, indirect, from Γ to H. The least direct gap is 4.41 eV, at a point near k = (0.6, 0, 0). Spin–orbit coupling, which is left out, may narrow this gap. In our tests on 266 insulators with bismuth, pooled over methods from PBE and r²SCAN to hybrids and G₀W₀, it took 0.45 eV off the gap in the median, and up to 1.7. r²SCAN's own gap is 2.94 eV, and its least direct gap is 3.28 eV. Here k is in the reciprocal axes of the conventional cell."]}, "run_times": {"this_calculation": ["B3LYP single point with band energies (33 atoms, 3×3×3 k-mesh, bands at 4 k-points): 4.4 min on 16 vCPUs (AMD EPYC)."]}}